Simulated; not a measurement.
{"material": "amorphous Mg₀.₉Hf₀.₁O₀.₆₇N₀.₂₉ on GaN", "family": "amorphous insulators on GaN and silicon carbide", "design": {"channel": "GaN", "host": "Mg", "guest": "Hf", "share": 0.1, "nitrogen": 0.3}, "what": "one periodic stack of amorphous Mg₀.₉Hf₀.₁O₀.₆₇N₀.₂₉ and GaN(0001), with two interfaces", "formula": "Ga120Hf7Mg63H18N142O53", "method": "Quenched from the melt with the learned potential PET-MAD, and partly relaxed in r²SCAN with the channel's inner planes held. The barriers use this stack's line-up, HSE06 edges for the channel, and dielectric-dependent PBE0 edges for the vibrating glass. The channel is two mirrored halves, whose backs are capped with hydrogen and face each other across a gap.", "check_against_measurements": {"summary": "Barriers for holes were compared with 18 photoemission values from three groups, mostly of simple oxides on GaN. A change of insulator within one group's values was 0.63 eV off, against 1.03 eV for predicting no change, but among the metal oxides alone it was hardly better than predicting no change. Barriers for electrons failed the same check (1.6 eV off, no better than no change), and oxynitrides, the interface's own dipole and the other properties are unchecked.", "properties": {"barrier for holes": {"bar": "missed, with an error in a change of 0.63 eV, where 0.5 was allowed and predicting no change gives 1.03", "least_change_taken_as_resolved": "0.65 eV"}}, "failed": {"barrier for electrons": "an error in a change of 1.63 eV, against a bar of 0.50 and 1.60 for predicting no change"}}, "known_limit": "Against 12 measured cases on GaN and SiC, ten of this method's conduction edges were within about 0.8 eV, as often high as low. MgO's was about 3 eV too low, and that of an oxide of Al and Ti 1.5 eV too high. So a change in the barrier for electrons between insulators was no better than predicting none.", "caveats": ["By our own rule, a cell is partly crystallised if its cations' strongest Bragg peak is over half a perfect crystal's. Glassy ones have 0.15 to 0.4 of it, and some lie between.", "The hybrid's gaps of these glasses can miss those of real films by about 2 eV either way. Silica's is 9.9 eV against a measured 8.9 (Afanas'ev and Stesmans, 2000), and MgO's barriers on GaN are 2.3 eV for holes and 0.1 for electrons, against a measured 1.2 and 2.8 (Supardan and colleagues, 2019)."], "why_null": "On GaN, this method put the conduction edge about 3 eV too low for MgO, and 1.5 eV too high for an oxide of Al and Ti, so it gives no barrier for electrons for insulators like those.", "against_photoemission": "This very pair wasn't compared. In the check's MgO on GaN, the insulator's conduction edge over the channel's valence edge is 2.91 eV below one group's measured value, and the barrier for holes is 1.12 eV above one group's measured value. Nitrogen moves the valence edge, and this design may miss by another amount.", "quench_ps": 13.8, "partly_crystallised": false, "strongest_bragg_peak_of_the_cations": 0.243, "barriers_ev": {"electrons": null, "holes": 0.614}, "r2scan_gap_at_one_k_point_ev": 1.57, "largest_force_left_ev_angstrom": 0.078, "structure_from_learned_potential": {"lattice_angstrom": [[9.567, 5.524, 0.0], [-9.567, 5.524, 0.0], [0.0, 0.0, 47.393]], "sites_fractional": [["Ga", 0.9982, 0.4987, 0.5933], ["Ga", 0.1626, 0.8317, 0.5943], ["Ga", 0.9992, 0.9984, 0.592], ["Ga", 0.1647, 0.3313, 0.5935], ["Ga", 0.3326, 0.668, 0.5936], ["Ga", 0.3294, 0.1653, 0.5895], ["Ga", 0.4962, 0.5032, 0.5941], ["Ga", 0.6645, 0.832, 0.5921], ["Ga", 0.5001, 0.0028, 0.5949], ["Ga", 0.6657, 0.3334, 0.5832], ["Ga", 0.8285, 0.6626, 0.5945], ["Ga", 0.8345, 0.1711, 0.5915], ["N", 0.1638, 0.665, 0.5794], ["N", 0.3317, 0.9981, 0.5787], ["N", 0.164, 0.1671, 0.5776], ["N", 0.3295, 0.4996, 0.5789], ["N", 0.4989, 0.8351, 0.5792], ["N", 0.4987, 0.3358, 0.5783], ["N", 0.6637, 0.6655, 0.5788], ["N", 0.8311, 0.001, 0.5789], ["N", 0.6659, 0.166, 0.5777], ["N", 0.8344, 0.4997, 0.578], ["N", 0.9959, 0.8297, 0.5787], ["N", 0.001, 0.3355, 0.5788], ["Ga", 0.1669, 0.667, 0.5381], ["Ga", 0.3329, 0.9984, 0.5377], ["Ga", 0.1654, 0.1668, 0.5369], ["Ga", 0.3326, 0.5002, 0.5379], ["Ga", 0.4996, 0.8331, 0.538], ["Ga", 0.4979, 0.3343, 0.5362], ["Ga", 0.6666, 0.6666, 0.5378], ["Ga", 0.8331, 0.9995, 0.5375], ["Ga", 0.6662, 0.1638, 0.5362], ["Ga", 0.8364, 0.5029, 0.5364], ["Ga", 1.0, 0.8329, 0.5379], ["Ga", 0.0009, 0.3342, 0.5376], ["N", 0.0, 0.5, 0.5237], ["N", 0.1667, 0.8333, 0.5237], ["N", 0.0, 0.0, 0.5237], ["N", 0.1667, 0.3333, 0.5237], ["N", 0.3333, 0.6667, 0.5237], ["N", 0.3333, 0.1667, 0.5237], ["N", 0.5, 0.5, 0.5237], ["N", 0.6667, 0.8333, 0.5237], ["N", 0.5, 0.0, 0.5237], ["N", 0.6667, 0.3333, 0.5237], ["N", 0.8333, 0.6667, 0.5237], ["N", 0.8333, 0.1667, 0.5237], ["Ga", 0.0, 0.5, 0.4824], ["Ga", 0.1667, 0.8333, 0.4824], ["Ga", 0.0, 0.0, 0.4824], ["Ga", 0.1667, 0.3333, 0.4824], ["Ga", 0.3333, 0.6667, 0.4824], ["Ga", 0.3333, 0.1667, 0.4824], ["Ga", 0.5, 0.5, 0.4824], ["Ga", 0.6667, 0.8333, 0.4824], ["Ga", 0.5, 0.0, 0.4824], ["Ga", 0.6667, 0.3333, 0.4824], ["Ga", 0.8333, 0.6667, 0.4824], ["Ga", 0.8333, 0.1667, 0.4824], ["N", 0.1667, 0.6667, 0.4689], ["N", 0.3333, 1.0, 0.4689], ["N", 0.1667, 0.1667, 0.4689], ["N", 0.3333, 0.5, 0.4689], ["N", 0.5, 0.8333, 0.4689], ["N", 0.5, 0.3333, 0.4689], ["N", 0.6667, 0.6667, 0.4689], ["N", 0.8333, 1.0, 0.4689], ["N", 0.6667, 0.1667, 0.4689], ["N", 0.8333, 0.5, 0.4689], ["N", 0.0, 0.8333, 0.4689], ["N", 1.0, 0.3333, 0.4689], ["Ga", 0.1667, 0.6667, 0.4276], ["Ga", 0.3333, 1.0, 0.4276], ["Ga", 0.1667, 0.1667, 0.4276], ["Ga", 0.3333, 0.5, 0.4276], ["Ga", 0.5, 0.8333, 0.4276], ["Ga", 0.5, 0.3333, 0.4276], ["Ga", 0.6667, 0.6667, 0.4276], ["Ga", 0.8333, 1.0, 0.4276], ["Ga", 0.6667, 0.1667, 0.4276], ["Ga", 0.8333, 0.5, 0.4276], ["Ga", 0.0, 0.8333, 0.4276], ["Ga", 1.0, 0.3333, 0.4276], ["N", 0.0, 0.5, 0.4141], ["N", 0.1667, 0.8333, 0.4141], ["N", 0.0, 0.0, 0.4141], ["N", 0.1667, 0.3333, 0.4141], ["N", 0.3333, 0.6667, 0.4141], ["N", 0.3333, 0.1667, 0.4141], ["N", 0.5, 0.5, 0.4141], ["N", 0.6667, 0.8333, 0.4141], ["N", 0.5, 0.0, 0.4141], ["N", 0.6667, 0.3333, 0.4141], ["N", 0.8333, 0.6667, 0.4141], ["N", 0.8333, 0.1667, 0.4141], ["Ga", 0.0, 0.5, 0.3728], ["Ga", 0.1667, 0.8333, 0.3728], ["Ga", 0.0, 0.0, 0.3728], ["Ga", 0.1667, 0.3333, 0.3728], ["Ga", 0.3333, 0.6667, 0.3728], ["Ga", 0.3333, 0.1667, 0.3728], ["Ga", 0.5, 0.5, 0.3728], ["Ga", 0.6667, 0.8333, 0.3728], ["Ga", 0.5, 0.0, 0.3728], ["Ga", 0.6667, 0.3333, 0.3728], ["Ga", 0.8333, 0.6667, 0.3728], ["Ga", 0.8333, 0.1667, 0.3728], ["N", 0.1667, 0.6667, 0.3593], ["N", 0.3333, 1.0, 0.3593], ["N", 0.1667, 0.1667, 0.3593], ["N", 0.3333, 0.5, 0.3593], ["N", 0.5, 0.8333, 0.3593], ["N", 0.5, 0.3333, 0.3593], ["N", 0.6667, 0.6667, 0.3593], ["N", 0.8333, 1.0, 0.3593], ["N", 0.6667, 0.1667, 0.3593], ["N", 0.8333, 0.5, 0.3593], ["N", 0.0, 0.8333, 0.3593], ["N", 1.0, 0.3333, 0.3593], ["H", 0.3333, 1.0, 0.3378], ["H", 0.1667, 0.1667, 0.3378], ["H", 0.3333, 0.5, 0.3378], ["H", 0.5, 0.8333, 0.3378], ["H", 0.6667, 0.6667, 0.3378], ["H", 0.6667, 0.1667, 0.3378], ["H", 0.8333, 0.5, 0.3378], ["H", 0.0, 0.8333, 0.3378], ["H", 1.0, 0.3333, 0.3378], ["Ga", 0.0015, 0.5066, 0.0027], ["Ga", 0.1734, 0.8445, 0.0009], ["Ga", 1.0, 0.0027, 0.9964], ["Ga", 0.1707, 0.3403, 0.9963], ["Ga", 0.3312, 0.6678, 0.0009], ["Ga", 0.337, 0.174, 0.0002], ["Ga", 0.5042, 0.5038, 0.9994], ["Ga", 0.6648, 0.8321, 0.9959], ["Ga", 0.5038, 0.0085, 0.0022], ["Ga", 0.6737, 0.3432, 0.003], ["Ga", 0.838, 0.6722, 0.9996], ["Ga", 0.8359, 0.1676, 0.0018], ["N", 0.1694, 0.6745, 0.0141], ["N", 0.3375, 0.0089, 0.0144], ["N", 0.1676, 0.1718, 0.0122], ["N", 0.3363, 0.5034, 0.0128], ["N", 0.5005, 0.8362, 0.0127], ["N", 0.5031, 0.3384, 0.0139], ["N", 0.6682, 0.6707, 0.0129], ["N", 0.8313, 0.9973, 0.0127], ["N", 0.6714, 0.1737, 0.0146], ["N", 0.8375, 0.5074, 0.0156], ["N", 0.0048, 0.8406, 0.0134], ["N", 0.0041, 0.3381, 0.0133], ["Ga", 0.1675, 0.6682, 0.0552], ["Ga", 0.3335, 0.0012, 0.0553], ["Ga", 0.1657, 0.167, 0.0535], ["Ga", 0.3333, 0.4994, 0.0542], ["Ga", 0.5012, 0.8333, 0.0542], ["Ga", 0.4998, 0.3341, 0.055], ["Ga", 0.6669, 0.6676, 0.054], ["Ga", 0.8331, 0.9981, 0.0539], ["Ga", 0.6677, 0.1675, 0.0555], ["Ga", 0.834, 0.5016, 0.0559], ["Ga", 0.0004, 0.8348, 0.0543], ["Ga", 0.0015, 0.3337, 0.0546], ["N", 0.0, 0.5, 0.0683], ["N", 0.1667, 0.8333, 0.0683], ["N", 0.0, 0.0, 0.0683], ["N", 0.1667, 0.3333, 0.0683], ["N", 0.3333, 0.6667, 0.0683], ["N", 0.3333, 0.1667, 0.0683], ["N", 0.5, 0.5, 0.0683], ["N", 0.6667, 0.8333, 0.0683], ["N", 0.5, 0.0, 0.0683], ["N", 0.6667, 0.3333, 0.0683], ["N", 0.8333, 0.6667, 0.0683], ["N", 0.8333, 0.1667, 0.0683], ["Ga", 0.0, 0.5, 0.1096], ["Ga", 0.1667, 0.8333, 0.1096], ["Ga", 0.0, 0.0, 0.1096], ["Ga", 0.1667, 0.3333, 0.1096], ["Ga", 0.3333, 0.6667, 0.1096], ["Ga", 0.3333, 0.1667, 0.1096], ["Ga", 0.5, 0.5, 0.1096], ["Ga", 0.6667, 0.8333, 0.1096], ["Ga", 0.5, 0.0, 0.1096], ["Ga", 0.6667, 0.3333, 0.1096], ["Ga", 0.8333, 0.6667, 0.1096], ["Ga", 0.8333, 0.1667, 0.1096], ["N", 0.1667, 0.6667, 0.1231], ["N", 0.3333, 1.0, 0.1231], ["N", 0.1667, 0.1667, 0.1231], ["N", 0.3333, 0.5, 0.1231], ["N", 0.5, 0.8333, 0.1231], ["N", 0.5, 0.3333, 0.1231], ["N", 0.6667, 0.6667, 0.1231], ["N", 0.8333, 1.0, 0.1231], ["N", 0.6667, 0.1667, 0.1231], ["N", 0.8333, 0.5, 0.1231], ["N", 0.0, 0.8333, 0.1231], ["N", 1.0, 0.3333, 0.1231], ["Ga", 0.1667, 0.6667, 0.1644], ["Ga", 0.3333, 1.0, 0.1644], ["Ga", 0.1667, 0.1667, 0.1644], ["Ga", 0.3333, 0.5, 0.1644], ["Ga", 0.5, 0.8333, 0.1644], ["Ga", 0.5, 0.3333, 0.1644], ["Ga", 0.6667, 0.6667, 0.1644], ["Ga", 0.8333, 1.0, 0.1644], ["Ga", 0.6667, 0.1667, 0.1644], ["Ga", 0.8333, 0.5, 0.1644], ["Ga", 0.0, 0.8333, 0.1644], ["Ga", 1.0, 0.3333, 0.1644], ["N", 0.0, 0.5, 0.1779], ["N", 0.1667, 0.8333, 0.1779], ["N", 0.0, 0.0, 0.1779], ["N", 0.1667, 0.3333, 0.1779], ["N", 0.3333, 0.6667, 0.1779], ["N", 0.3333, 0.1667, 0.1779], ["N", 0.5, 0.5, 0.1779], ["N", 0.6667, 0.8333, 0.1779], ["N", 0.5, 0.0, 0.1779], ["N", 0.6667, 0.3333, 0.1779], ["N", 0.8333, 0.6667, 0.1779], ["N", 0.8333, 0.1667, 0.1779], ["Ga", 0.0, 0.5, 0.2192], ["Ga", 0.1667, 0.8333, 0.2192], ["Ga", 0.0, 0.0, 0.2192], ["Ga", 0.1667, 0.3333, 0.2192], ["Ga", 0.3333, 0.6667, 0.2192], ["Ga", 0.3333, 0.1667, 0.2192], ["Ga", 0.5, 0.5, 0.2192], ["Ga", 0.6667, 0.8333, 0.2192], ["Ga", 0.5, 0.0, 0.2192], ["Ga", 0.6667, 0.3333, 0.2192], ["Ga", 0.8333, 0.6667, 0.2192], ["Ga", 0.8333, 0.1667, 0.2192], ["N", 0.1667, 0.6667, 0.2327], ["N", 0.3333, 1.0, 0.2327], ["N", 0.1667, 0.1667, 0.2327], ["N", 0.3333, 0.5, 0.2327], ["N", 0.5, 0.8333, 0.2327], ["N", 0.5, 0.3333, 0.2327], ["N", 0.6667, 0.6667, 0.2327], ["N", 0.8333, 1.0, 0.2327], ["N", 0.6667, 0.1667, 0.2327], ["N", 0.8333, 0.5, 0.2327], ["N", 0.0, 0.8333, 0.2327], ["N", 1.0, 0.3333, 0.2327], ["H", 0.3333, 1.0, 0.2542], ["H", 0.1667, 0.1667, 0.2542], ["H", 0.3333, 0.5, 0.2542], ["H", 0.5, 0.8333, 0.2542], ["H", 0.6667, 0.6667, 0.2542], ["H", 0.6667, 0.1667, 0.2542], ["H", 0.8333, 0.5, 0.2542], ["H", 0.0, 0.8333, 0.2542], ["H", 1.0, 0.3333, 0.2542], ["N", 0.483, 0.4947, 0.6336], ["Mg", 0.2555, 0.5056, 0.8116], ["Hf", 0.8569, 0.6321, 0.8182], ["O", 0.3866, 0.4407, 0.7987], ["Hf", 0.1635, 0.6605, 0.6531], ["O", 0.333, 0.6753, 0.7908], ["N", 0.8708, 0.3509, 0.9159], ["Mg", 0.7304, 0.7249, 0.7567], ["O", 0.7594, 0.022, 0.9032], ["O", 0.2626, 0.0348, 0.9025], ["O", 0.5664, 0.8909, 0.6886], ["O", 0.5576, 0.5544, 0.744], ["O", 0.1411, 0.167, 0.8244], ["Mg", 0.7236, 0.0416, 0.7102], ["Mg", 0.7895, 0.3387, 0.706], ["N", 0.7993, 0.2976, 0.7489], ["Mg", 0.1588, 0.6829, 0.9466], ["Mg", 0.4989, 0.3311, 0.6464], ["Mg", 0.4417, 0.619, 0.7641], ["Mg", 0.4781, 0.8439, 0.9511], ["Mg", 0.9797, 0.8194, 0.6459], ["O", 0.289, 0.0395, 0.8366], ["Mg", 0.8111, 0.4023, 0.8786], ["Mg", 0.1784, 0.1108, 0.8762], ["O", 0.0775, 0.5512, 0.7481], ["O", 0.4496, 0.8469, 0.9087], ["Mg", 0.3626, 0.0328, 0.7992], ["N", 0.3931, 0.3188, 0.8693], ["Mg", 0.4013, 0.846, 0.7129], ["O", 0.3496, 0.1868, 0.9604], ["Mg", 0.842, 0.672, 0.7037], ["O", 0.0061, 0.5162, 0.9632], ["O", 0.6903, 0.3586, 0.9635], ["O", 0.4029, 0.68, 0.728], ["N", 0.9989, 0.0016, 0.6319], ["O", 0.5098, 0.0218, 0.9632], ["O", 0.6686, 0.8355, 0.6326], ["Mg", 0.6598, 0.6601, 0.6481], ["Mg", 0.331, 0.6807, 0.8826], ["Mg", 0.9951, 0.3442, 0.9481], ["Mg", 0.5858, 0.0402, 0.9], ["Mg", 0.3503, 0.2524, 0.827], ["O", 0.7699, 0.9023, 0.7277], ["Mg", 0.1743, 0.1763, 0.9482], ["N", 0.6296, 0.7625, 0.789], ["N", 0.4242, 0.5754, 0.8998], ["Mg", 0.0895, 0.9675, 0.8283], ["O", 0.8868, 0.697, 0.7453], ["O", 0.6578, 0.6373, 0.6897], ["O", 0.0644, 0.2036, 0.8804], ["Mg", 0.6951, 0.1164, 0.8361], ["O", 0.836, 0.1813, 0.6306], ["Mg", 0.1784, 0.6931, 0.777], ["Mg", 0.4508, 0.1798, 0.8845], ["Mg", 0.5093, 0.3832, 0.7664], ["Mg", 0.5919, 0.748, 0.7093], ["N", 0.1612, 0.8289, 0.6343], ["O", 0.1806, 0.3308, 0.7442], ["O", 0.3334, 0.1741, 0.6288], ["O", 0.1957, 0.8614, 0.9609], ["Mg", 0.6814, 0.663, 0.9446], ["Mg", 0.011, 0.3525, 0.7578], ["Mg", 0.0861, 0.5972, 0.8425], ["N", 0.3319, 0.6693, 0.6345], ["O", 0.8181, 0.1982, 0.6848], ["Mg", 0.0815, 0.5953, 0.7096], ["Mg", 0.1595, 0.9164, 0.6986], ["Hf", 0.312, 0.4852, 0.654], ["O", 0.6982, 0.5103, 0.7916], ["O", 0.9388, 0.8421, 0.8031], ["N", 0.0006, 0.0034, 0.9563], ["N", 0.6464, 0.8222, 0.955], ["Mg", 0.2083, 0.2685, 0.7821], ["Mg", 0.8256, 0.002, 0.9449], ["O", 0.2196, 0.7813, 0.6939], ["O", 0.9083, 0.5851, 0.8577], ["N", 0.176, 0.3523, 0.956], ["Mg", 0.8316, 0.0118, 0.6431], ["Mg", 0.1533, 0.8481, 0.8858], ["Mg", 0.5261, 0.3374, 0.9425], ["Mg", 0.2566, 0.3956, 0.8804], ["Mg", 0.6839, 0.1947, 0.9472], ["Mg", 0.4788, 0.1727, 0.7001], ["O", 0.1315, 0.0132, 0.7343], ["O", 0.8328, 0.1689, 0.9626], ["Mg", 0.9925, 0.3249, 0.6583], ["O", 0.6718, 0.6098, 0.8454], ["Mg", 0.6001, 0.797, 0.9093], ["O", 0.0147, 0.9043, 0.8678], ["Mg", 0.0428, 0.8549, 0.7644], ["N", 0.8163, 0.6415, 0.6332], ["O", 0.9875, 0.4912, 0.634], ["O", 0.9009, 0.538, 0.6934], ["N", 0.5435, 0.0327, 0.8046], ["N", 0.0075, 0.6105, 0.8027], ["Hf", 0.5595, 0.518, 0.8807], ["O", 0.3634, 0.198, 0.7845], ["O", 0.743, 0.762, 0.8963], ["Mg", 0.6243, 0.1366, 0.7647], ["N", 0.1742, 0.4691, 0.8508], ["N", 0.1573, 0.3179, 0.6343], ["Mg", 0.2314, 0.2265, 0.7154], ["Mg", 0.5093, 0.8449, 0.7951], ["Mg", 0.9588, 0.9787, 0.7121], ["O", 0.477, 0.0391, 0.7311], ["O", 0.346, 0.4018, 0.6903], ["O", 0.0249, 0.707, 0.9145], ["Mg", 0.8687, 0.6946, 0.8859], ["O", 0.3181, 0.6684, 0.9607], ["Mg", 0.6779, 0.1706, 0.6539], ["O", 0.0643, 0.147, 0.6891], ["Mg", 0.8193, 0.4916, 0.6549], ["O", 0.073, 0.3331, 0.797], ["Hf", 0.0268, 0.265, 0.8373], ["O", 0.4304, 0.2697, 0.7294], ["Mg", 0.2568, 0.4875, 0.7158], ["Mg", 0.0141, 0.8372, 0.946], ["N", 0.5127, 0.0212, 0.634], ["O", 0.9717, 0.8468, 0.6867], ["Hf", 0.8446, 0.509, 0.9369], ["Mg", 0.3963, 0.9496, 0.8464], ["O", 0.8599, 0.28, 0.854], ["O", 0.2933, 0.089, 0.6804], ["Mg", 0.3341, 0.0078, 0.6448], ["O", 0.2458, 0.7719, 0.8614], ["Mg", 0.8799, 0.5136, 0.7629], ["O", 0.5087, 0.4971, 0.9594], ["Mg", 0.3249, 0.0766, 0.7485], ["N", 0.6316, 0.3158, 0.674], ["N", 0.1567, 0.5049, 0.6814], ["Mg", 0.529, 0.4552, 0.7072], ["Mg", 0.355, 0.5217, 0.9435], ["Hf", 0.1583, 0.1487, 0.6529], ["O", 0.5378, 0.1723, 0.9197], ["Mg", 0.8555, 0.9487, 0.8757], ["Mg", 0.5758, 0.5835, 0.8101], ["N", 0.6918, 0.4872, 0.9063], ["O", 0.2316, 0.8944, 0.7729], ["Mg", 0.3564, 0.0335, 0.9407], ["N", 0.8462, 0.6642, 0.9608], ["Mg", 0.51, 0.8504, 0.6482], ["Mg", 0.8988, 0.2179, 0.8929], ["O", 0.8347, 0.0358, 0.8383], ["O", 0.5559, 0.0989, 0.8646], ["Mg", 0.7972, 0.901, 0.8089]]}, "structure_after_r2scan": {"lattice_angstrom": [[9.567, 5.524, 0.0], [-9.567, 5.524, 0.0], [0.0, 0.0, 47.393]], "sites_fractional": [["Ga", 0.9973, 0.4965, 0.593], ["Ga", 0.1616, 0.8292, 0.5943], ["Ga", 0.9982, 0.9958, 0.5918], ["Ga", 0.1636, 0.3286, 0.5934], ["Ga", 0.3315, 0.6652, 0.5935], ["Ga", 0.3288, 0.163, 0.5894], ["Ga", 0.4953, 0.5006, 0.594], ["Ga", 0.6635, 0.8293, 0.5918], ["Ga", 0.4992, 0.0002, 0.5946], ["Ga", 0.6655, 0.332, 0.5833], ["Ga", 0.8274, 0.6598, 0.5942], ["Ga", 0.8337, 0.1693, 0.5912], ["N", 0.1634, 0.6631, 0.5794], ["N", 0.3308, 0.9962, 0.5787], ["N", 0.1634, 0.1648, 0.5777], ["N", 0.3286, 0.4972, 0.5789], ["N", 0.4979, 0.8323, 0.5792], ["N", 0.4979, 0.3335, 0.5783], ["N", 0.6629, 0.6634, 0.5786], ["N", 0.8303, 0.999, 0.5789], ["N", 0.6651, 0.1643, 0.5777], ["N", 0.8343, 0.4979, 0.5778], ["N", 0.9955, 0.8277, 0.5787], ["N", 0.0005, 0.3337, 0.5787], ["Ga", 0.1668, 0.6668, 0.5381], ["Ga", 0.3327, 0.9981, 0.5378], ["Ga", 0.1653, 0.1667, 0.537], ["Ga", 0.3324, 0.5, 0.538], ["Ga", 0.4994, 0.8328, 0.538], ["Ga", 0.4979, 0.3342, 0.5363], ["Ga", 0.6664, 0.6664, 0.5378], ["Ga", 0.833, 0.9992, 0.5375], ["Ga", 0.6661, 0.1637, 0.5363], ["Ga", 0.8364, 0.5028, 0.5365], ["Ga", 1.0, 0.8326, 0.5379], ["Ga", 0.0011, 0.3342, 0.5376], ["N", 0.0, 0.5, 0.5237], ["N", 0.1667, 0.8333, 0.5237], ["N", 0.0, 0.0, 0.5237], ["N", 0.1667, 0.3333, 0.5237], ["N", 0.3333, 0.6667, 0.5237], ["N", 0.3333, 0.1667, 0.5237], ["N", 0.5, 0.5, 0.5237], ["N", 0.6667, 0.8333, 0.5237], ["N", 0.5, 0.0, 0.5237], ["N", 0.6667, 0.3333, 0.5237], ["N", 0.8333, 0.6667, 0.5237], ["N", 0.8333, 0.1667, 0.5237], ["Ga", 0.0, 0.5, 0.4824], ["Ga", 0.1667, 0.8333, 0.4824], ["Ga", 0.0, 0.0, 0.4824], ["Ga", 0.1667, 0.3333, 0.4824], ["Ga", 0.3333, 0.6667, 0.4824], ["Ga", 0.3333, 0.1667, 0.4824], ["Ga", 0.5, 0.5, 0.4824], ["Ga", 0.6667, 0.8333, 0.4824], ["Ga", 0.5, 0.0, 0.4824], ["Ga", 0.6667, 0.3333, 0.4824], ["Ga", 0.8333, 0.6667, 0.4824], ["Ga", 0.8333, 0.1667, 0.4824], ["N", 0.1667, 0.6667, 0.4689], ["N", 0.3333, 1.0, 0.4689], ["N", 0.1667, 0.1667, 0.4689], ["N", 0.3333, 0.5, 0.4689], ["N", 0.5, 0.8333, 0.4689], ["N", 0.5, 0.3333, 0.4689], ["N", 0.6667, 0.6667, 0.4689], ["N", 0.8333, 1.0, 0.4689], ["N", 0.6667, 0.1667, 0.4689], ["N", 0.8333, 0.5, 0.4689], ["N", 0.0, 0.8333, 0.4689], ["N", 1.0, 0.3333, 0.4689], ["Ga", 0.1667, 0.6667, 0.4276], ["Ga", 0.3333, 1.0, 0.4276], ["Ga", 0.1667, 0.1667, 0.4276], ["Ga", 0.3333, 0.5, 0.4276], ["Ga", 0.5, 0.8333, 0.4276], ["Ga", 0.5, 0.3333, 0.4276], ["Ga", 0.6667, 0.6667, 0.4276], ["Ga", 0.8333, 1.0, 0.4276], ["Ga", 0.6667, 0.1667, 0.4276], ["Ga", 0.8333, 0.5, 0.4276], ["Ga", 0.0, 0.8333, 0.4276], ["Ga", 1.0, 0.3333, 0.4276], ["N", 0.0, 0.5, 0.4141], ["N", 0.1667, 0.8333, 0.4141], ["N", 0.0, 0.0, 0.4141], ["N", 0.1667, 0.3333, 0.4141], ["N", 0.3333, 0.6667, 0.4141], ["N", 0.3333, 0.1667, 0.4141], ["N", 0.5, 0.5, 0.4141], ["N", 0.6667, 0.8333, 0.4141], ["N", 0.5, 0.0, 0.4141], ["N", 0.6667, 0.3333, 0.4141], ["N", 0.8333, 0.6667, 0.4141], ["N", 0.8333, 0.1667, 0.4141], ["Ga", 0.0, 0.5, 0.3728], ["Ga", 0.1667, 0.8333, 0.3728], ["Ga", 0.0, 0.0, 0.3728], ["Ga", 0.1667, 0.3333, 0.3728], ["Ga", 0.3333, 0.6667, 0.3728], ["Ga", 0.3333, 0.1667, 0.3728], ["Ga", 0.5, 0.5, 0.3728], ["Ga", 0.6667, 0.8333, 0.3728], ["Ga", 0.5, 0.0, 0.3728], ["Ga", 0.6667, 0.3333, 0.3728], ["Ga", 0.8333, 0.6667, 0.3728], ["Ga", 0.8333, 0.1667, 0.3728], ["N", 0.1667, 0.6667, 0.3593], ["N", 0.3333, 1.0, 0.3593], ["N", 0.1667, 0.1667, 0.3593], ["N", 0.3333, 0.5, 0.3593], ["N", 0.5, 0.8333, 0.3593], ["N", 0.5, 0.3333, 0.3593], ["N", 0.6667, 0.6667, 0.3593], ["N", 0.8333, 1.0, 0.3593], ["N", 0.6667, 0.1667, 0.3593], ["N", 0.8333, 0.5, 0.3593], ["N", 0.0, 0.8333, 0.3593], ["N", 1.0, 0.3333, 0.3593], ["H", 0.3333, 1.0, 0.3378], ["H", 0.1667, 0.1667, 0.3378], ["H", 0.3333, 0.5, 0.3378], ["H", 0.5, 0.8333, 0.3378], ["H", 0.6667, 0.6667, 0.3378], ["H", 0.6667, 0.1667, 0.3378], ["H", 0.8333, 0.5, 0.3378], ["H", 0.0, 0.8333, 0.3378], ["H", 1.0, 0.3333, 0.3378], ["Ga", 0.0007, 0.5035, 0.0028], ["Ga", 0.1731, 0.8419, 0.001], ["Ga", 0.999, 0.9991, 0.9966], ["Ga", 0.1705, 0.338, 0.9964], ["Ga", 0.3306, 0.6647, 0.0011], ["Ga", 0.3377, 0.1716, 0.0003], ["Ga", 0.5042, 0.5008, 0.9994], ["Ga", 0.6643, 0.8289, 0.9961], ["Ga", 0.5036, 0.006, 0.0022], ["Ga", 0.6736, 0.3406, 0.0028], ["Ga", 0.8379, 0.6691, 0.9996], ["Ga", 0.8356, 0.1649, 0.0019], ["N", 0.1689, 0.6717, 0.014], ["N", 0.3375, 0.0064, 0.0143], ["N", 0.1679, 0.1693, 0.012], ["N", 0.3366, 0.5011, 0.0128], ["N", 0.5001, 0.8338, 0.0127], ["N", 0.5035, 0.3361, 0.0138], ["N", 0.6682, 0.6679, 0.0129], ["N", 0.831, 0.9949, 0.0127], ["N", 0.6711, 0.1713, 0.0145], ["N", 0.8371, 0.5045, 0.0155], ["N", 0.0046, 0.8377, 0.0134], ["N", 0.0039, 0.3356, 0.0133], ["Ga", 0.1673, 0.6679, 0.0552], ["Ga", 0.3335, 0.001, 0.0553], ["Ga", 0.1658, 0.1667, 0.0535], ["Ga", 0.3334, 0.4991, 0.0543], ["Ga", 0.5011, 0.833, 0.0543], ["Ga", 0.4999, 0.3339, 0.055], ["Ga", 0.6669, 0.6674, 0.054], ["Ga", 0.8329, 0.9978, 0.054], ["Ga", 0.6676, 0.1674, 0.0555], ["Ga", 0.8339, 0.5014, 0.0558], ["Ga", 0.0003, 0.8344, 0.0543], ["Ga", 0.0014, 0.3334, 0.0546], ["N", 0.0, 0.5, 0.0683], ["N", 0.1667, 0.8333, 0.0683], ["N", 0.0, 0.0, 0.0683], ["N", 0.1667, 0.3333, 0.0683], ["N", 0.3333, 0.6667, 0.0683], ["N", 0.3333, 0.1667, 0.0683], ["N", 0.5, 0.5, 0.0683], ["N", 0.6667, 0.8333, 0.0683], ["N", 0.5, 0.0, 0.0683], ["N", 0.6667, 0.3333, 0.0683], ["N", 0.8333, 0.6667, 0.0683], ["N", 0.8333, 0.1667, 0.0683], ["Ga", 0.0, 0.5, 0.1096], ["Ga", 0.1667, 0.8333, 0.1096], ["Ga", 0.0, 0.0, 0.1096], ["Ga", 0.1667, 0.3333, 0.1096], ["Ga", 0.3333, 0.6667, 0.1096], ["Ga", 0.3333, 0.1667, 0.1096], ["Ga", 0.5, 0.5, 0.1096], ["Ga", 0.6667, 0.8333, 0.1096], ["Ga", 0.5, 0.0, 0.1096], ["Ga", 0.6667, 0.3333, 0.1096], ["Ga", 0.8333, 0.6667, 0.1096], ["Ga", 0.8333, 0.1667, 0.1096], ["N", 0.1667, 0.6667, 0.1231], ["N", 0.3333, 1.0, 0.1231], ["N", 0.1667, 0.1667, 0.1231], ["N", 0.3333, 0.5, 0.1231], ["N", 0.5, 0.8333, 0.1231], ["N", 0.5, 0.3333, 0.1231], ["N", 0.6667, 0.6667, 0.1231], ["N", 0.8333, 1.0, 0.1231], ["N", 0.6667, 0.1667, 0.1231], ["N", 0.8333, 0.5, 0.1231], ["N", 0.0, 0.8333, 0.1231], ["N", 1.0, 0.3333, 0.1231], ["Ga", 0.1667, 0.6667, 0.1644], ["Ga", 0.3333, 1.0, 0.1644], ["Ga", 0.1667, 0.1667, 0.1644], ["Ga", 0.3333, 0.5, 0.1644], ["Ga", 0.5, 0.8333, 0.1644], ["Ga", 0.5, 0.3333, 0.1644], ["Ga", 0.6667, 0.6667, 0.1644], ["Ga", 0.8333, 1.0, 0.1644], ["Ga", 0.6667, 0.1667, 0.1644], ["Ga", 0.8333, 0.5, 0.1644], ["Ga", 0.0, 0.8333, 0.1644], ["Ga", 1.0, 0.3333, 0.1644], ["N", 0.0, 0.5, 0.1779], ["N", 0.1667, 0.8333, 0.1779], ["N", 0.0, 0.0, 0.1779], ["N", 0.1667, 0.3333, 0.1779], ["N", 0.3333, 0.6667, 0.1779], ["N", 0.3333, 0.1667, 0.1779], ["N", 0.5, 0.5, 0.1779], ["N", 0.6667, 0.8333, 0.1779], ["N", 0.5, 0.0, 0.1779], ["N", 0.6667, 0.3333, 0.1779], ["N", 0.8333, 0.6667, 0.1779], ["N", 0.8333, 0.1667, 0.1779], ["Ga", 0.0, 0.5, 0.2192], ["Ga", 0.1667, 0.8333, 0.2192], ["Ga", 0.0, 0.0, 0.2192], ["Ga", 0.1667, 0.3333, 0.2192], ["Ga", 0.3333, 0.6667, 0.2192], ["Ga", 0.3333, 0.1667, 0.2192], ["Ga", 0.5, 0.5, 0.2192], ["Ga", 0.6667, 0.8333, 0.2192], ["Ga", 0.5, 0.0, 0.2192], ["Ga", 0.6667, 0.3333, 0.2192], ["Ga", 0.8333, 0.6667, 0.2192], ["Ga", 0.8333, 0.1667, 0.2192], ["N", 0.1667, 0.6667, 0.2327], ["N", 0.3333, 1.0, 0.2327], ["N", 0.1667, 0.1667, 0.2327], ["N", 0.3333, 0.5, 0.2327], ["N", 0.5, 0.8333, 0.2327], ["N", 0.5, 0.3333, 0.2327], ["N", 0.6667, 0.6667, 0.2327], ["N", 0.8333, 1.0, 0.2327], ["N", 0.6667, 0.1667, 0.2327], ["N", 0.8333, 0.5, 0.2327], ["N", 0.0, 0.8333, 0.2327], ["N", 1.0, 0.3333, 0.2327], ["H", 0.3333, 1.0, 0.2542], ["H", 0.1667, 0.1667, 0.2542], ["H", 0.3333, 0.5, 0.2542], ["H", 0.5, 0.8333, 0.2542], ["H", 0.6667, 0.6667, 0.2542], ["H", 0.6667, 0.1667, 0.2542], ["H", 0.8333, 0.5, 0.2542], ["H", 0.0, 0.8333, 0.2542], ["H", 1.0, 0.3333, 0.2542], ["N", 0.4806, 0.4899, 0.6335], ["Mg", 0.2476, 0.4917, 0.8113], ["Hf", 0.8504, 0.6155, 0.8178], ["O", 0.3789, 0.4269, 0.7983], ["Hf", 0.1614, 0.6556, 0.6531], ["O", 0.3264, 0.6619, 0.7906], ["N", 0.8726, 0.3474, 0.9156], ["Mg", 0.7244, 0.714, 0.7567], ["O", 0.756, 0.0157, 0.9035], ["O", 0.2612, 0.0227, 0.9024], ["O", 0.5611, 0.881, 0.6886], ["O", 0.5538, 0.5409, 0.7444], ["O", 0.1335, 0.1525, 0.8231], ["Mg", 0.7176, 0.0334, 0.7103], ["Mg", 0.7864, 0.3301, 0.7055], ["N", 0.7947, 0.2862, 0.748], ["Mg", 0.157, 0.677, 0.9471], ["Mg", 0.4973, 0.3269, 0.6465], ["Mg", 0.4351, 0.6025, 0.7643], ["Mg", 0.4767, 0.8384, 0.9514], ["Mg", 0.9764, 0.8133, 0.6458], ["O", 0.2823, 0.025, 0.8364], ["Mg", 0.8059, 0.3924, 0.8786], ["Mg", 0.1758, 0.0992, 0.8768], ["O", 0.0747, 0.5387, 0.7475], ["O", 0.4467, 0.8379, 0.9089], ["Mg", 0.3562, 0.0179, 0.7989], ["N", 0.3867, 0.3061, 0.869], ["Mg", 0.3974, 0.8357, 0.7133], ["O", 0.3501, 0.1822, 0.9604], ["Mg", 0.8377, 0.6625, 0.704], ["O", 0.0045, 0.5101, 0.9633], ["O", 0.6896, 0.353, 0.9633], ["O", 0.401, 0.6702, 0.7284], ["N", 0.9956, 0.9959, 0.6317], ["O", 0.5089, 0.0168, 0.9632], ["O", 0.6664, 0.8307, 0.6323], ["Mg", 0.658, 0.6547, 0.6481], ["Mg", 0.3264, 0.6709, 0.8835], ["Mg", 0.9938, 0.3387, 0.948], ["Mg", 0.5822, 0.0311, 0.8999], ["Mg", 0.3424, 0.2379, 0.8266], ["O", 0.7659, 0.8933, 0.7277], ["Mg", 0.1739, 0.1715, 0.9495], ["N", 0.6226, 0.7466, 0.7892], ["N", 0.4192, 0.5649, 0.8998], ["Mg", 0.083, 0.9546, 0.8285], ["O", 0.8802, 0.6832, 0.7458], ["O", 0.6539, 0.6278, 0.6897], ["O", 0.0564, 0.1868, 0.8798], ["Mg", 0.688, 0.1037, 0.8358], ["O", 0.8345, 0.1779, 0.6302], ["Mg", 0.1725, 0.6797, 0.7766], ["Mg", 0.4472, 0.1687, 0.8843], ["Mg", 0.5045, 0.3692, 0.7665], ["Mg", 0.588, 0.7392, 0.7091], ["N", 0.1593, 0.8246, 0.6343], ["O", 0.1772, 0.3204, 0.744], ["O", 0.3315, 0.1696, 0.6288], ["O", 0.1945, 0.8562, 0.961], ["Mg", 0.6815, 0.6589, 0.9449], ["Mg", 0.0056, 0.3397, 0.7573], ["Mg", 0.0797, 0.5827, 0.8424], ["N", 0.3285, 0.6628, 0.6344], ["O", 0.8135, 0.1885, 0.6845], ["Mg", 0.0772, 0.5864, 0.7092], ["Mg", 0.155, 0.908, 0.6984], ["Hf", 0.31, 0.4796, 0.654], ["O", 0.6877, 0.4894, 0.7925], ["O", 0.932, 0.8268, 0.8035], ["N", 0.9989, 0.9979, 0.9564], ["N", 0.6447, 0.8164, 0.9551], ["Mg", 0.2007, 0.2544, 0.7817], ["Mg", 0.8237, 0.9968, 0.9451], ["O", 0.2167, 0.7739, 0.6939], ["O", 0.9025, 0.5733, 0.8574], ["N", 0.1749, 0.3475, 0.9559], ["Mg", 0.8286, 0.0079, 0.6424], ["Mg", 0.1487, 0.8362, 0.886], ["Mg", 0.5265, 0.3329, 0.9421], ["Mg", 0.2497, 0.3831, 0.88], ["Mg", 0.6824, 0.1889, 0.9471], ["Mg", 0.4758, 0.1632, 0.7001], ["O", 0.1253, 0.0029, 0.7345], ["O", 0.8315, 0.1639, 0.9627], ["Mg", 0.9908, 0.3187, 0.658], ["O", 0.6661, 0.5985, 0.8457], ["Mg", 0.5984, 0.7902, 0.9097], ["O", 0.0114, 0.8936, 0.868], ["Mg", 0.0363, 0.843, 0.7644], ["N", 0.8137, 0.6355, 0.6329], ["O", 0.987, 0.4883, 0.6335], ["O", 0.8969, 0.5298, 0.6933], ["N", 0.5391, 0.0199, 0.8039], ["N", 0.0004, 0.5944, 0.8022], ["Hf", 0.553, 0.5062, 0.8806], ["O", 0.3588, 0.1843, 0.7844], ["O", 0.7413, 0.7562, 0.8966], ["Mg", 0.6204, 0.1265, 0.7644], ["N", 0.1651, 0.4527, 0.8505], ["N", 0.1557, 0.3123, 0.6341], ["Mg", 0.2285, 0.2176, 0.7151], ["Mg", 0.5034, 0.8315, 0.7942], ["Mg", 0.9545, 0.9713, 0.7117], ["O", 0.4744, 0.0289, 0.7311], ["O", 0.3427, 0.3946, 0.6903], ["O", 0.0213, 0.6977, 0.9146], ["Mg", 0.8619, 0.6846, 0.8852], ["O", 0.3167, 0.663, 0.9609], ["Mg", 0.676, 0.1651, 0.6536], ["O", 0.0626, 0.1392, 0.6888], ["Mg", 0.817, 0.4858, 0.6548], ["O", 0.0648, 0.3189, 0.7965], ["Hf", 0.0182, 0.2494, 0.8367], ["O", 0.425, 0.2578, 0.7292], ["Mg", 0.2517, 0.4788, 0.7159], ["Mg", 0.0135, 0.8324, 0.946], ["N", 0.5108, 0.0156, 0.6338], ["O", 0.9669, 0.8373, 0.6869], ["Hf", 0.8447, 0.5042, 0.9365], ["Mg", 0.3891, 0.9344, 0.8465], ["O", 0.8525, 0.2675, 0.8537], ["O", 0.2898, 0.081, 0.6805], ["Mg", 0.3328, 0.0032, 0.6447], ["O", 0.2392, 0.7573, 0.8617], ["Mg", 0.8764, 0.4995, 0.7629], ["O", 0.5086, 0.4924, 0.9595], ["Mg", 0.3191, 0.0647, 0.7484], ["N", 0.6284, 0.308, 0.6739], ["N", 0.1533, 0.4979, 0.681], ["Mg", 0.5244, 0.4456, 0.7074], ["Mg", 0.354, 0.5161, 0.9437], ["Hf", 0.1556, 0.1421, 0.6525], ["O", 0.537, 0.1654, 0.9193], ["Mg", 0.8571, 0.9449, 0.8766], ["Mg", 0.5689, 0.5671, 0.8102], ["N", 0.6873, 0.4775, 0.9058], ["O", 0.2248, 0.8808, 0.7725], ["Mg", 0.3556, 0.0277, 0.9408], ["N", 0.8464, 0.6591, 0.9607], ["Mg", 0.5073, 0.8444, 0.648], ["Mg", 0.896, 0.2107, 0.8927], ["O", 0.8276, 0.022, 0.8386], ["O", 0.5485, 0.0844, 0.8643], ["Mg", 0.7877, 0.8814, 0.8105]]}, "definitions": "The barrier for holes is the channel's valence edge less the insulator's, and that for electrons is the insulator's conduction edge less the channel's. By our own rule, the glass's valence edge passes over one filled level for every 20 anions, which in oxides usually puts it 0.2 to 0.7 eV under the highest, and with nitrogen can put it further. Its conduction edge passes over up to as many empty levels that are spread over fewer than ten atoms.", "run_times": ["r²SCAN and HSE06 on the channel's crystal (4 atoms): 11 s on 16 vCPUs (Intel Xeon).", "melt, quench and vibrations of the glass with PET-MAD, 6 runs (135 atoms): 2,556 to 2,738 s each on 4 vCPUs (AMD EPYC).", "r²SCAN relaxation of the glass in the DFT code, 6 runs (135 atoms): 140 to 1,741 s each on 16 vCPUs (AMD EPYC, Intel Xeon).", "levels of the glass in the DFT code, once with HSE06 and twice with dielectric-dependent PBE0, 6 runs (135 atoms): 454 to 996 s each on 16 vCPUs (AMD EPYC, Intel Xeon).", "melt and quench of the insulator on the channel with PET-MAD, 10 runs (313 atoms): 1,336 to 3,132 s each on 16 vCPUs (AMD EPYC).", "r²SCAN relaxation of the stack in the DFT code, 10 runs (403 atoms): 524 to 1,206 s each on 16 vCPUs (AMD EPYC, Intel Xeon)."]}